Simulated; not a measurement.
{"material": "amorphous SiO₂/largely crystalline HfO₂ with an oxide layer of 75% Tc and 25% Ba", "family": "dipole layers between amorphous silica and largely crystalline hafnia", "design": {"dopant": "Tc", "codopant": "Ba", "share": 25}, "added_cations_1e14_per_cm2": {"Ba": 1.81, "Tc": 5.44}, "method": "Learned potentials made this structure. NEP89 quenched the two films, and PET-MAD relaxed them, and then, with every mass set to 25 u, melted the middle of the stack at 5000 K, held it at 3200 K for 4.5 ps, cooled it to 1400 K in 9 ps and then to 100 K, and relaxed it. r²SCAN at 500 eV (PAW, Γ point, dipole correction) then relaxed it for up to 12 steps, towards 0.12 eV/Å. Atoms tagged 0 stayed where the potentials put them, and those tagged 2 moved as one body. The undoped stacks' and crystalline oxides' values were calculated beforehand in the DFT code, with the same PAW files. A threshold shift is the vacuum step of a blank, which is the same stack with a layer of HfO₂, less this stack's. In trials with Tc alone, no chain of bonds joined the silica to the hafnia in 8 of 11 cells. The shift of such a cell is that of two separate faces with the oxide between them, and not of a bonded gate stack.", "check_against_measurements": "This method missed its check: for six elements, differences between mean shifts were 0.32 V off, where 0.25 was allowed and predicting no change gives 0.44. That supports a large change's direction, and not its size. The other quantities are unchecked. No measured shift was compared for Ba. No measured shift was compared for Tc.", "limits": "There is no silicon channel, gate metal or fixed charge, and the layer was put at the interface by hand. The potentials have no explicit long-range electrostatics. PET-MAD's energies favour large dipoles more than r²SCAN's do, so it probably exaggerates differences between layers. The slab's free faces can set its gap. The melt's height is fixed by an assumed volume for each oxide, which the added thickness mostly repeats.", "note": "This is one small glass. Its step scatters from glass to glass by 0.6 to 1.2 V, depending on the layer, so only the mean of many is a prediction. A state's shares are as the DFT code divides it among the atoms, and another division would give other shares.", "zero_of_the_shifts": "The blank only adds HfO₂ to HfO₂, which should shift nothing, yet its vacuum step lies 0.26 ± 0.05 V from that of the stack with no layer, for an unknown cause. So the zero of these shifts is unsure by about that much, and those from the blank were mostly more negative than the measured ones.", "r2SCAN": {"vacuum_step_hafnia_less_silica_eV": -1.252, "slab_gap_eV": 2.105, "highest_filled_state_shares": {"O": 0.95, "Si": 0.0, "Hf": 0.05, "Tc": 0.0, "Ba": 0.0}, "lowest_empty_state_shares": {"O": 0.48, "Si": 0.0, "Hf": 0.02, "Tc": 0.49, "Ba": 0.01}, "threshold_shift_V": -0.392, "largest_force_left_eV_per_angstrom": 1.083, "dopants": {"Ba": {"effective_coordination_number": 7.4, "oxygen_bond_angstrom": 2.805, "share_of_its_oxygens_on_Si": 0.24, "share_of_its_oxygens_on_Hf": 0.29}, "Tc": {"effective_coordination_number": 3.93, "oxygen_bond_angstrom": 1.714, "share_of_its_oxygens_on_Si": 0.04, "share_of_its_oxygens_on_Hf": 0.25}}, "Si_O_Si_bridges": 48, "oxygens_on_one_Si": 1, "O_O_bonds": 0}, "structure_from_the_learned_potentials": {"cell_angstrom": [10.5, 10.5, 32.0], "elements": "O Si Si O O Si Si O O Si O O Si O O O O O Si O O O O O O O O O Si O O Si O O O Si Si O O O Si O O O Si O O Si O O Si Si Si O Si O O O O Si O O Si Si Si O Si Si O O O O O O Hf O Hf Hf O O O O Hf Hf O Hf O O O O O O Hf Hf O O Hf Hf O O Hf O O Hf Hf O O O O Hf Hf O O Hf O O Hf O O O O O Hf O O Hf O Hf O Hf O O O O Hf O O O Hf O O O O Hf Tc O O O O O O O Tc O O O Tc Ba O Tc O O O Ba Tc O O O O O O Tc O O O", "tags": "0111010000010110100011110101010100000000111101111010001110010101110110011122112221212211122212112211221222211112112111221212121112222212112211211111111111111111111111111111111", "positions_angstrom": [[0.079, 10.281, 7.834], [7.491, 2.796, 11.768], [6.966, 5.559, 10.9], [1.21, 3.585, 9.975], [1.404, 2.57, 7.63], [6.47, 3.212, 9.209], [5.028, 10.358, 7.198], [2.867, 2.865, 5.52], [10.083, 4.404, 7.854], [9.795, 4.608, 6.242], [2.537, 8.238, 8.602], [7.599, 2.546, 10.159], [1.362, 2.436, 6.009], [8.952, 8.497, 11.86], [4.503, 0.404, 11.151], [9.0, 10.304, 5.675], [7.732, 6.871, 10.366], [5.268, 10.115, 8.777], [1.043, 3.939, 8.43], [8.203, 4.44, 5.891], [8.646, 9.139, 9.296], [5.67, 6.142, 11.732], [0.729, 2.248, 12.1], [0.64, 8.897, 10.341], [4.459, 1.349, 6.895], [0.11, 10.305, 12.483], [0.972, 0.906, 5.618], [4.452, 8.227, 10.485], [0.024, 10.211, 6.197], [1.47, 4.78, 12.262], [4.045, 9.175, 6.665], [4.652, 2.035, 11.186], [6.815, 3.069, 7.674], [0.403, 8.743, 5.675], [2.076, 5.134, 8.035], [9.358, 0.05, 8.886], [3.682, 5.298, 8.257], [0.218, 3.483, 5.482], [10.279, 6.094, 5.792], [7.656, 1.917, 5.555], [4.316, 6.7, 10.991], [0.765, 7.528, 12.598], [7.657, 4.462, 11.92], [3.264, 2.8, 11.602], [0.621, 7.326, 6.415], [3.938, 5.611, 9.84], [5.918, 2.462, 12.167], [5.189, 9.669, 10.328], [6.66, 9.355, 10.931], [2.228, 7.192, 6.205], [0.035, 8.805, 11.873], [4.264, 2.882, 6.366], [7.805, 0.562, 6.42], [8.265, 0.832, 7.965], [10.058, 1.185, 11.793], [5.071, 2.532, 9.694], [6.487, 4.798, 9.565], [6.435, 10.212, 6.416], [4.238, 3.925, 7.623], [1.617, 6.347, 11.853], [4.31, 6.599, 7.504], [1.271, 6.472, 10.263], [3.308, 7.849, 7.214], [1.715, 3.352, 11.49], [1.135, 7.771, 9.276], [9.826, 0.879, 10.198], [7.058, 3.302, 6.103], [7.966, 8.465, 10.592], [3.183, 6.688, 12.137], [5.545, 3.432, 5.487], [0.199, 7.421, 8.0], [8.663, 1.85, 12.366], [9.695, 7.248, 22.834], [4.585, 5.567, 20.903], [4.182, 3.777, 24.992], [0.3, 3.78, 26.467], [5.969, 9.073, 22.432], [3.309, 7.291, 21.212], [5.597, 5.532, 24.51], [3.068, 5.527, 24.704], [2.742, 0.276, 26.515], [7.023, 7.291, 22.596], [6.845, 2.026, 26.093], [0.635, 5.53, 22.326], [8.319, 5.527, 24.705], [6.846, 9.025, 26.093], [1.745, 0.28, 22.514], [1.5, 1.479, 20.312], [6.99, 3.772, 22.773], [7.991, 7.275, 26.517], [5.551, 3.78, 26.465], [5.595, 2.03, 24.507], [3.32, 3.971, 20.982], [1.597, 9.024, 26.094], [3.342, 9.44, 16.565], [9.748, 3.783, 22.897], [1.596, 5.526, 26.095], [4.183, 7.277, 24.994], [3.868, 4.776, 16.292], [4.596, 9.041, 20.984], [1.596, 2.026, 26.093], [0.3, 0.28, 26.466], [4.202, 2.067, 20.965], [9.434, 3.777, 24.993], [9.432, 7.278, 24.993], [0.3, 7.281, 26.469], [0.346, 2.031, 24.509], [0.065, 8.061, 15.752], [9.682, 0.23, 22.721], [8.468, 7.253, 21.109], [5.914, 5.545, 22.432], [3.069, 9.026, 24.705], [1.769, 7.276, 22.647], [8.407, 3.825, 21.336], [7.992, 0.276, 26.515], [9.319, 0.376, 19.216], [8.333, 0.446, 21.177], [4.446, 3.844, 22.808], [2.741, 7.274, 26.517], [3.068, 2.029, 24.704], [7.298, 5.45, 20.887], [8.318, 9.027, 24.705], [3.282, 0.158, 21.116], [2.742, 3.776, 26.518], [3.039, 3.719, 18.882], [9.432, 0.278, 24.992], [4.453, 0.299, 22.844], [5.731, 2.083, 22.388], [6.937, 0.399, 22.675], [4.181, 0.278, 24.992], [5.55, 0.281, 26.465], [0.347, 5.531, 24.51], [8.318, 2.028, 24.703], [5.55, 7.28, 26.468], [0.612, 8.93, 22.293], [0.347, 9.03, 24.509], [9.998, 8.584, 20.689], [1.728, 3.072, 16.43], [6.847, 5.526, 26.094], [5.597, 9.03, 24.51], [4.495, 7.258, 22.87], [7.184, 2.134, 20.847], [7.992, 3.776, 26.517], [0.584, 1.964, 22.41], [2.546, 4.269, 17.264], [3.846, 7.242, 18.962], [2.066, 5.654, 20.792], [9.343, 1.173, 15.221], [8.095, 9.11, 16.34], [4.363, 1.588, 16.705], [1.74, 3.62, 22.238], [6.732, 7.42, 19.253], [4.279, 0.07, 17.458], [3.48, 0.204, 19.026], [2.093, 8.938, 20.747], [5.627, 7.174, 16.708], [8.987, 7.689, 16.308], [6.041, 5.227, 14.703], [7.561, 1.89, 17.204], [5.455, 6.736, 18.35], [1.056, 0.6, 17.801], [9.751, 5.481, 20.9], [7.399, 3.186, 14.681], [1.314, 8.255, 18.212], [7.75, 1.664, 15.53], [1.516, 5.615, 17.45], [7.485, 9.145, 20.973], [8.196, 6.505, 15.304], [10.331, 2.935, 18.42], [6.65, 0.503, 14.965], [9.232, 7.159, 17.939], [0.218, 1.422, 19.024], [5.819, 9.95, 17.728], [5.682, 5.069, 18.377], [9.71, 2.18, 20.932]]}, "structure_after_r2SCAN": {"cell_angstrom": [10.5, 10.5, 32.0], "elements": "O Si Si O O Si Si O O Si O O Si O O O O O Si O O O O O O O O O Si O O Si O O O Si Si O O O Si O O O Si O O Si O O Si Si Si O Si O O O O Si O O Si Si Si O Si Si O O O O O O Hf O Hf Hf O O O O Hf Hf O Hf O O O O O O Hf Hf O O Hf Hf O O Hf O O Hf Hf O O O O Hf Hf O O Hf O O Hf O O O O O Hf O O Hf O Hf O Hf O O O O Hf O O O Hf O O O O Hf Tc O O O O O O O Tc O O O Tc Ba O Tc O O O Ba Tc O O O O O O Tc O O O", "tags": "0111010000010110100011110101010100000000111101111010001110010101110110011122112221212211122212112211221222211112112111221212121112222212112211211111111111111111111111111111111", "positions_angstrom": [[0.079, 10.281, 7.834], [7.471, 2.862, 11.946], [6.973, 5.582, 10.825], [1.151, 3.601, 9.976], [1.404, 2.57, 7.63], [6.494, 3.201, 9.234], [5.028, 10.358, 7.198], [2.867, 2.865, 5.52], [10.083, 4.404, 7.854], [9.795, 4.608, 6.242], [2.537, 8.238, 8.602], [7.562, 2.585, 10.268], [1.362, 2.436, 6.009], [8.947, 8.472, 11.844], [4.479, 0.418, 11.134], [9.0, 10.304, 5.675], [7.707, 6.904, 10.28], [5.268, 10.115, 8.777], [1.043, 3.939, 8.43], [8.203, 4.44, 5.891], [8.644, 9.153, 9.297], [5.674, 6.154, 11.674], [0.696, 2.247, 12.098], [0.632, 8.88, 10.333], [4.459, 1.349, 6.895], [0.119, 10.282, 12.46], [0.972, 0.906, 5.618], [4.424, 8.249, 10.491], [0.024, 10.211, 6.197], [1.452, 4.773, 12.27], [4.045, 9.175, 6.665], [4.611, 2.053, 11.117], [6.815, 3.069, 7.674], [0.403, 8.743, 5.675], [2.076, 5.134, 8.035], [9.358, 0.05, 8.886], [3.682, 5.298, 8.257], [0.218, 3.483, 5.482], [10.279, 6.094, 5.792], [7.656, 1.917, 5.555], [4.309, 6.715, 10.973], [0.777, 7.52, 12.594], [7.692, 4.548, 11.844], [3.215, 2.807, 11.527], [0.621, 7.326, 6.415], [3.92, 5.622, 9.833], [5.797, 2.566, 12.118], [5.18, 9.683, 10.332], [6.65, 9.36, 10.931], [2.228, 7.192, 6.205], [0.031, 8.782, 11.864], [4.264, 2.882, 6.366], [7.805, 0.562, 6.42], [8.265, 0.832, 7.965], [10.062, 1.155, 11.755], [5.063, 2.51, 9.627], [6.46, 4.807, 9.51], [6.435, 10.212, 6.416], [4.238, 3.925, 7.623], [1.622, 6.334, 11.854], [4.31, 6.599, 7.504], [1.289, 6.468, 10.263], [3.308, 7.849, 7.214], [1.67, 3.352, 11.479], [1.14, 7.76, 9.274], [9.888, 0.883, 10.156], [7.058, 3.302, 6.103], [7.952, 8.474, 10.581], [3.194, 6.649, 12.136], [5.545, 3.432, 5.487], [0.199, 7.421, 8.0], [8.639, 1.72, 12.297], [9.538, 7.303, 21.843], [4.376, 5.617, 19.888], [4.024, 3.824, 24.026], [0.142, 3.826, 25.501], [5.755, 9.095, 21.434], [3.066, 7.337, 20.274], [5.44, 5.578, 23.544], [2.91, 5.573, 23.738], [2.584, 0.322, 25.549], [6.851, 7.333, 21.603], [6.688, 2.072, 25.127], [0.444, 5.569, 21.386], [8.161, 5.574, 23.739], [6.689, 9.072, 25.127], [1.59, 0.347, 21.59], [1.279, 1.532, 19.395], [6.808, 3.819, 21.775], [7.833, 7.322, 25.551], [5.393, 3.826, 25.499], [5.437, 2.076, 23.541], [3.118, 4.008, 20.036], [1.439, 9.071, 25.128], [2.943, 9.604, 15.539], [9.563, 3.821, 21.924], [1.439, 5.572, 25.129], [4.026, 7.324, 24.028], [3.17, 5.104, 15.46], [4.352, 9.082, 20.002], [1.439, 2.073, 25.127], [0.143, 0.326, 25.5], [4.024, 2.107, 19.972], [9.276, 3.823, 24.027], [9.275, 7.325, 24.027], [0.142, 7.328, 25.503], [0.188, 2.077, 23.543], [-0.605, 7.813, 15.321], [9.51, 0.302, 21.82], [8.307, 7.319, 20.126], [5.726, 5.595, 21.427], [2.911, 9.072, 23.739], [1.582, 7.34, 21.712], [8.214, 3.861, 20.353], [7.834, 0.322, 25.55], [9.117, 0.515, 18.174], [8.178, 0.383, 20.227], [4.276, 3.892, 21.818], [2.584, 7.32, 25.551], [2.91, 2.075, 23.738], [7.107, 5.507, 19.884], [8.161, 9.074, 23.739], [3.086, 0.214, 20.165], [2.585, 3.822, 25.552], [2.579, 3.797, 17.933], [9.274, 0.324, 24.026], [4.292, 0.347, 21.864], [5.576, 2.105, 21.399], [6.779, 0.398, 21.7], [4.024, 0.324, 24.026], [5.392, 0.328, 25.5], [0.19, 5.578, 23.544], [8.161, 2.074, 23.737], [5.392, 7.327, 25.502], [0.438, 9.03, 21.39], [0.189, 9.077, 23.543], [9.694, 8.92, 19.848], [1.129, 3.322, 15.508], [6.689, 5.572, 25.128], [5.439, 9.076, 23.544], [4.326, 7.299, 21.89], [7.017, 2.123, 19.889], [7.835, 3.822, 25.551], [0.396, 2.013, 21.466], [1.907, 4.478, 16.434], [3.334, 7.24, 18.0], [1.862, 5.681, 19.892], [9.189, 1.059, 15.048], [7.417, 8.764, 15.812], [3.95, 1.768, 15.699], [1.568, 3.648, 21.3], [6.16, 7.455, 18.181], [3.886, 0.23, 16.427], [3.16, 0.244, 18.039], [1.854, 9.0, 19.811], [4.999, 7.228, 15.697], [8.412, 7.44, 16.077], [5.558, 4.885, 14.286], [7.038, 2.104, 16.363], [4.912, 6.727, 17.318], [0.889, 0.896, 16.867], [9.571, 5.521, 19.965], [7.45, 3.124, 13.774], [0.983, 8.553, 17.363], [7.604, 1.635, 14.856], [0.846, 5.765, 16.785], [7.187, 9.158, 19.924], [7.689, 6.07, 15.36], [10.086, 3.179, 17.638], [6.622, 0.427, 14.22], [8.788, 7.273, 17.771], [-0.011, 1.61, 18.109], [5.436, 10.137, 16.652], [5.215, 5.054, 17.255], [9.508, 2.187, 19.991]]}, "run_times": ["melt and quench of 2 cells with the learned potential PET-MAD, 64 runs (175 atoms): 2,248 to 10,662 s each on 4 vCPUs (AMD EPYC, Intel Xeon).", "r²SCAN relaxation, 127 runs (175 atoms): 218 to 2,602 s each on 16 vCPUs (AMD EPYC, Intel Xeon).", "HSE06 single point, 2 runs (175 atoms): 895 to 1,028 s each on 16 vCPUs (AMD EPYC)."]}